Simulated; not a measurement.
{"formula": "Na8EuSn6", "space_group": "P2_1/m", "property": "Mössbauer parameters", "of": {"nucleus": "119Sn"}, "method": {"name": "r²SCAN", "program": "dft", "known_error": "In our tests its isomer shifts missed 27 measured ones by 0.12 mm/s on average, and its splittings were typically a quarter off, and too large for tin(II)."}, "notes": ["The parameters are for atoms at rest. Velocities are for the γ ray of 23.87 keV. The splitting has the sign of eQVzz, for the excited level's tabulated quadrupole moment Q of −132 mb (Stone, IAEA, INDC(NDS)-0833, 2021). A site's number counts its element's sites in the structure's order.", "The hyperfine field rests on the calculated magnetic order, leaves out its orbital and dipolar parts, and isn't given as a value. At Sb in Pd₂MnSb it was 15% too large (Phys. Rev. C 13, OSTI 7362589).", "The isomer shift is against CaSnO₃ or SnO₂, from the density at the nucleus by a straight line that is fitted to the measured shifts of 27 sites. How well it ranks similar crystals hasn't been tested.", "Spin–orbit coupling is left out, which can move the gradients at and beside Eu and Sn. In our tests it moved some heavy elements' by next to nothing, and Bi's in Bi₂Se₃ by over half.", "The gradients are those of the magnetic state, whose order, uneven filling of the orbitals or slight distortion can give a site a gradient or an asymmetry that the structure's symmetry forbids.", "The remaining notes are on the crystal's structure and ground state.", "r²SCAN puts Eu's filled 4f levels too high, which narrows the gap of a compound of divalent Eu or closes it, and its volume can be 5% too small.", "r²SCAN can choose the wrong magnetic order in a metal."], "caution": "The crystal's structure or ground state is in some doubt; see the notes after the results.", "values": {"sites": {"Sn1": {"isomer_shift_mm_per_s": 2.09, "quadrupole_splitting_mm_per_s": -1.07, "Vzz_1e21_V_per_m2": 12.8, "asymmetry": 0.05, "Vzz_axis": "at 38° to its shortest bond (to Sn)", "contact_hyperfine_field_T": null}, "Sn2": {"isomer_shift_mm_per_s": 2.03, "quadrupole_splitting_mm_per_s": -1.3, "Vzz_1e21_V_per_m2": 15.7, "asymmetry": 0.01, "Vzz_axis": "at 34° to its shortest bond (to Sn)", "contact_hyperfine_field_T": null}, "Sn3": {"isomer_shift_mm_per_s": 2.12, "quadrupole_splitting_mm_per_s": -1.29, "Vzz_1e21_V_per_m2": 15.4, "asymmetry": 0.3, "Vzz_axis": "at 44° to its shortest bond (to Sn)", "contact_hyperfine_field_T": null}, "Sn4": {"isomer_shift_mm_per_s": 2.05, "quadrupole_splitting_mm_per_s": -1.01, "Vzz_1e21_V_per_m2": 12.2, "asymmetry": 0.09, "Vzz_axis": "at 45° to its shortest bond (to Sn)", "contact_hyperfine_field_T": null}, "Sn5": {"isomer_shift_mm_per_s": 2.13, "quadrupole_splitting_mm_per_s": -1.09, "Vzz_1e21_V_per_m2": 13.1, "asymmetry": 0.17, "Vzz_axis": "at 38° to its shortest bond (to Sn)", "contact_hyperfine_field_T": null}, "Sn6": {"isomer_shift_mm_per_s": 2.21, "quadrupole_splitting_mm_per_s": 1.79, "Vzz_1e21_V_per_m2": -20.9, "asymmetry": 0.43, "Vzz_axis": "at 52° to its shortest bond (to Na)", "contact_hyperfine_field_T": null}}, "mean_isomer_shift_mm_per_s": 2.11}, "structure": {"cell": {"a": 12.779, "b": 5.075, "c": 15.936, "beta": 114.36}, "sites": [["Na", "2e", 0.0911, 0.25, 0.2302], ["Na", "2e", 0.114, 0.25, 0.9849], ["Na", "2e", 0.213, 0.25, 0.6211], ["Na", "2e", 0.3948, 0.25, 0.4359], ["Na", "2e", 0.4168, 0.25, 0], ["Na", "2e", 0.6771, 0.25, 0.4411], ["Na", "2e", 0.7116, 0.25, 0.191], ["Na", "2e", 0.929, 0.25, 0.6231], ["Eu", "2e", 0.3676, 0.25, 0.2051], ["Sn", "2e", 0.4644, 0.25, 0.8221], ["Sn", "2e", 0.4806, 0.25, 0.6479], ["Sn", "2e", 0.6998, 0.25, 0.9652], ["Sn", "2e", 0.7183, 0.25, 0.6783], ["Sn", "2e", 0.849, 0.25, 0.8712], ["Sn", "2e", 0.9505, 0.25, 0.434]], "relaxed_in": "r²SCAN", "starting_structure": "a calculated one from the Open Quantum Materials Database"}, "ground_state": {"method": "r²SCAN", "program": "dft", "energy_above_hull_meV_per_atom": 9, "magnetic_order": "antiferromagnetic"}, "notes_on_the_results": {"notes": ["At Sn1 the calculation gives a contact hyperfine field of zero.", "At Sn2 the calculation gives a contact hyperfine field of zero.", "At Sn3 the calculation gives a contact hyperfine field of size 0.6 T.", "At Sn4 the calculation gives a contact hyperfine field of size 0.5 T.", "At Sn5 the calculation gives a contact hyperfine field of size 0.1 T.", "At Sn6 the calculation gives a contact hyperfine field of size 0.4 T.", "By Löwdin's projections, Sn2's valence shell holds 1.48 s and 3.24 p electrons, of which the p orbital along the axis of Vzz holds 0.86 electrons, and the two across it 1.19 each on average; Sn3's valence shell holds 1.52 s and 3.17 p electrons, of which the p orbital along the axis of Vzz holds 0.84 electrons, and the two across it 1.17 each on average; Sn6's valence shell holds 1.65 s and 3.38 p electrons, of which the p orbital along the axis of Vzz holds 1.42 electrons, and the two across it 0.98 each on average. These counts move charge from anions to cations, so they compare only between sites with like neighbours, and to about 0.03 electron. In our tests such counts followed large changes of a gradient, but not always those of about 10%. In a few test crystals an s electron was worth about +3.6 mm/s of shift, and a p electron −0.4.", "The remaining notes are on the crystal's structure and ground state.", "The crystal's relaxation moved far from the starting structure.", "Spin–orbit coupling takes the ground state's density of states at the Fermi level from 0.17 to 0.30 per eV per atom."]}, "run_times": {"this_property": ["r²SCAN single point with electric field gradients (60 atoms, 60 k-points, spin-polarised): 15 min on 32 vCPUs (AMD EPYC).", "r²SCAN single point with electric field gradients (60 atoms, 36 k-points, spin-polarised): 18 min on 16 vCPUs (AMD EPYC).", "r²SCAN single point (60 atoms, 54 k-points, spin-polarised): 12 min on 32 vCPUs (AMD EPYC).", "Together these used 19 vCPU-hours."]}}